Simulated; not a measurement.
{"formula": "CaFeNiGe2", "space_group": "I-4m2", "property": "magnetocrystalline anisotropy and orbital moments", "method": {"name": "r²SCAN with spin–orbit coupling, in the projected form, by second variation, summed by tetrahedra", "program": "dft", "known_error": "On 20 ferromagnetic metals in our tests, given their measured structures and orders, it had the measured easy direction for 16 and the anisotropy constant within a factor of two for 10, but another order can reverse its sign. r²SCAN has no unique form for spins that can tilt. On 60 random magnets with small cells, in the DFT code but with smearing, older PAW data and coarser k-meshes, the spin–orbit part in its multicollinear form, which we trust less, differed from the projected form's by a median of 21%, and had the other sign for 6. In the projected form, second variation came within 10% of self-consistent runs for 56 of the 58 of those that had both."}, "notes": ["The anisotropy is for 0 K, and includes the dipolar energy. We haven't tested the orbital moments against measurements.", "The remaining notes are on the crystal's structure and ground state.", "r²SCAN puts the magnetic metals Cr, Fe and Co too low in energy beside many of their compounds, so one that has been made can seem unstable, most of all where that element is among its competing phases.", "r²SCAN can give a metal moments that are too large, or that the real one lacks, and can choose the wrong order."], "structure": {"cell": {"a": 4.038, "c": 10.342}, "sites": [["Ca", "2a", 0, 0, 0], ["Fe", "2c", 0, 0.5, 0.25], ["Ni", "2d", 0, 0.5, 0.75], ["Ge", "4e", 0, 0, 0.373]], "relaxed_in": "r²SCAN", "starting_structure": "a calculated one from the Alexandria database"}, "values": {"anisotropy_constant_MJ_per_m3": -0.78, "anisotropy_energy_meV_per_magnetic_atom": -0.41, "easy_plane_at_right_angles_to": "c", "direction_is_clear_of_the_k_point_error": true, "orbital_moments_μB": {"spins along c": {"Fe": 0.045, "Ge": -0.003}, "spins along a": {"Fe": 0.067, "Ge": 0.001}}}, "ground_state": {"method": "r²SCAN", "program": "dft", "energy_above_hull_meV_per_atom": 46, "magnetic_order": "antiferromagnetic"}, "notes_on_the_results": {"notes": ["In the calculated order, spins are parallel out to 5.71 Å, and opposed in all of the Fe–Fe pairs at 5.91 Å and in none at 8.08 Å. The real crystal's pattern can be another.", "Spin–orbit coupling is added to the collinear state by second variation. In r²SCAN the spin moments within atomic spheres are Fe ±2.65, Ge ±0.05 μB.", "The spins lie in the plane at right angles to c. Along c they cost 0.41 meV per magnetic atom more, so K = −0.78 MJ/m³, to within about 0.02 from the k-points and how they are summed.", "In meV per magnetic atom, the energy along a less that along c is made of −0.375 from spin–orbit coupling in second variation with smearing, +0.001 from removing the smearing and −0.034 from the dipolar fields between the atoms (without a sample's shape). Half the change in each element's spin–orbit energy is Ca −0.004, Fe −0.370, Ni −0.037, Ge +0.040. That splits what two elements cause together equally between them, and would add up to the first part if second order were exact.", "Orbital moments are means over a site's atoms, projected on orthogonalised (Löwdin) atomic orbitals, in second variation, and positive where parallel to the atom's spin.", "The dipolar part is summed over the spin density of the run without spin–orbit coupling. It leaves out each atom's field on itself, taking an atom to be all the points that lie nearest to it. With touching spheres as the atoms, it would be −0.032 meV per magnetic atom, in place of −0.034.", "In its projected form, r²SCAN sees the spin density only along the direction that is being tested, so a tilt of the spins away from that direction has no exchange field.", "The finest k-mesh has 2,592 points. The directions' energies are summed on it by tetrahedra, which have no smearing but converge more slowly with the k-mesh. The density, the spin and orbital moments and the elements' shares have a Gaussian smearing of 0.1 eV. The PAW data and the cutoff, of 561 eV, are the defaults of the DFT code."]}, "run_times": {"this_property": ["r²SCAN single point (10 atoms, 324 k-points, spin-polarised): 20 s on 4 vCPUs (Intel Xeon).", "NumPy and SciPy, dipolar sum over the spin density: 4 s on 4 vCPUs (Intel Xeon).", "r²SCAN single point with force-theorem magnetic anisotropy, continued from the converged state (10 atoms, 324 k-points, 2,592-point k-mesh for the non-self-consistent bands, spin-polarised): 4.5 min on 4 vCPUs (Intel Xeon).", "Together these used 20 vCPU-minutes."]}}